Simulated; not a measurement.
{"formula": "HfTaCr4", "space_group": "F-43m", "property": "orbital make-up of the electronic states", "method": {"name": "r²SCAN, with Löwdin's projections of the states", "program": "our DFT code", "known_error": "In our tests on 61 crystals, our DFT code and VASP agreed within 0.05 eV on a centre and 1 point on a share nine times in ten, but another choice of orbitals often changes a share by 10 to 60% of itself, and typically moves a centre by 0.1 eV, or by 0.3 for an early metal's d and 0.7 for a metal's p."}, "notes": ["Our DFT code projects the states on free atoms' orbitals, made orthogonal by Löwdin's method, and our own script averages over energy, so counts and shares are approximate.", "A shell's centre is the mean energy of the middle 80% of its filled states, over all its element's atoms, and its marks are the means around their 10% and 90% points. Its count includes its share of the bonds, so a formally empty shell has one too.", "Energies are from the Fermi level, and states are counted down to −17 eV. A shell may have gaps between its marks, so its centre is a mean and needn't be a level. Weight in a distant band can pull a mark far out, and the centre too.", "Densities of states are of both spins, and are converged to about 5%, except beside narrow peaks and in dips. Those at the Fermi level are averaged over about 0.1 eV, so beside a steep edge they take in its tail.", "The rest of the states lies in shells that aren't named, such as most elements' outer s, or in no orbital, as between the atoms. Most metals' empty p shells aren't projected on, so their neighbours' counts and shares take in part of that weight.", "These states are calculated without spin–orbit coupling, which would split Hf 5d and Ta 5d.", "The remaining notes are on the crystal's structure and ground state.", "r²SCAN puts the magnetic metals Cr, Fe and Co too low in energy beside many of their compounds, so one that has been made can seem unstable, most of all where that element is among its competing phases."], "structure": {"cell": {"a": 6.97}, "sites": [["Hf", "4a", 0, 0, 0], ["Ta", "4c", 0.25, 0.25, 0.25], ["Cr", "16e", 0.6248, 0.6248, 0.6248]], "relaxed_in": "r²SCAN", "starting_structure": "a calculated one, made by putting other elements into a structure from the Materials Project or the Crystallography Open Database and relaxing it with the learned potential PET-OMat"}, "values": {"filled_shells": {"Hf 5d": {"electrons_per_atom": 3.0, "centre_eV": -2.19, "lower_mark_eV": -4.2, "upper_mark_eV": -0.9}, "Ta 5d": {"electrons_per_atom": 3.9, "centre_eV": -2.16, "lower_mark_eV": -4.0, "upper_mark_eV": -0.9}, "Cr 3d": {"electrons_per_atom": 5.2, "centre_eV": -1.95, "lower_mark_eV": -3.7, "upper_mark_eV": -0.8}}, "states_at_the_fermi_level_per_eV_per_atom": 0.52, "mean_states_per_eV_per_atom_in_ranges_from_the_fermi_level": {"−1.5 to 0 eV": 1.18, "−0.3 to 0 eV": 0.49, "0 to 0.3 eV": 0.62, "0 to 1.5 eV": 1.24}, "shares_at_the_fermi_level_percent": {"Cr 3d": 74, "Ta 5d": 8, "Hf 5d": 8, "the rest": 10}, "states_at_the_fermi_level_per_eV_per_atom_of_its_element": {"Hf 5d": 0.24, "Ta 5d": 0.26, "Cr 3d": 0.58}}, "ground_state": {"method": "r²SCAN", "program": "our DFT code", "energy_above_hull_meV_per_atom": 66, "magnetic_order": "none"}, "notes_on_the_results": {"notes": ["Within 1.5 eV of the Fermi level the density of states, per eV and atom and averaged over about 0.1 eV, is highest (2.75) at the lower end of that range. Within 1.5 eV of the Fermi level it is lowest (0.44) at −0.40 eV."]}, "run_times": {"this_property": ["Our DFT code, r²SCAN single point with density of states (6 atoms, 9×9×9 k-mesh, 16×16×16 k-mesh for the density of states): 33 s on 4 vCPUs (AMD EPYC)."]}}